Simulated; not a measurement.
{"formula": "CsSnTaS5", "space_group": "P-1", "property": "relaxed structure and formation energy", "method": {"name": "r²SCAN+rVV10", "program": "dft"}, "notes": ["The values with spin–orbit coupling rest on a further run, with no atom moved. All the others leave it out.", "The hull is built from a list of measured and predicted phases of these elements, in the same method. Most of those were relaxed by a learned potential and then loosely by DFT, which in a few left the potential's cell as it was.", "In our tests the cohesive energies of 22 transition metals missed by 0.4 eV per atom on average, and a compound carries its elements' errors in proportion.", "A label such as S1 counts that element's sites, in the structure's order.", "Our list of phases has no other structure of this formula, so none was compared.", "The gap in r²SCAN+rVV10 is typically 20 to 30% too narrow, by our tests."], "structure": {"cell": {"a": 7.191, "b": 7.41, "c": 9.145, "alpha": 71.5, "beta": 77.86, "gamma": 74.22}, "sites": [["Cs", "2i", 0.085, 0.3768, 0.3102], ["Sn", "2i", 0.4809, 0.7108, 0.3632], ["Ta", "2i", 0.2575, 0.9665, 0.9944], ["S", "2i", 0.0659, 0.775, 0.9719], ["S", "2i", 0.1766, 0.8972, 0.284], ["S", "2i", 0.2657, 0.1168, 0.7108], ["S", "2i", 0.4284, 0.6241, 0.6504], ["S", "2i", 0.4328, 0.2356, 0.9966]], "relaxed_in": "r²SCAN+rVV10", "before_relaxation": {"source": "a guess, made by putting other elements into a known structure and scaling its cell", "space_group": "P-1", "cell": {"a": 7.248, "b": 7.684, "c": 9.792, "alpha": 67.35, "beta": 77.48, "gamma": 74.84}, "sites": [["Cs", "2i", 0.1053, 0.3513, 0.3123], ["Sn", "2i", 0.4772, 0.7024, 0.3724], ["Ta", "2i", 0.2602, 0.972, 0.9957], ["S", "2i", 0.062, 0.7837, 0.9689], ["S", "2i", 0.1908, 0.8616, 0.2863], ["S", "2i", 0.2892, 0.1197, 0.711], ["S", "2i", 0.4232, 0.6095, 0.6336], ["S", "2i", 0.43, 0.2392, 0.9864]]}}, "values": {"formation_energy_eV_per_atom": -1.01, "energy_above_hull_meV_per_atom": 45, "cohesive_energy_eV_per_atom": 4.51, "band_gap_eV": 1.31, "gap_is_direct": true, "least_direct_gap_eV": 1.31, "density_g_per_cm3": 4.47, "volume_Å3_per_atom": 27.54, "magnetic_order": "none", "formation_energy_with_spin_orbit_eV_per_atom": -1.007, "band_gap_with_spin_orbit_eV": 1.3, "least_direct_gap_with_spin_orbit_eV": 1.3, "dimensions_of_bonding": 3, "is_polar": false, "nearest_neighbours_Å": {"Ta–S": 2.31, "Sn–S": 2.37, "Cs–S": 3.51}, "neighbours": {"Cs": "10 S at 3.51 to 4.01 Å", "Sn": "5 S (4 at 2.37 to 2.47 and 1 at 3.13 Å)", "Ta": "6 S at 2.31 to 2.64 Å [TaS₆ octahedron, uneven bonds, angles 77 to 104°]", "S1": "2 Ta at 2.31 and 2.61 Å (93° apart) and 2 Cs at 3.53 and 3.58 Å", "S2": "1 Sn at 2.37 Å, 1 Ta at 2.50 Å (Sn–S–Ta 101°) and 3 Cs (1 at 3.51, 1 at 3.97 and 1 at 4.01 Å)", "S3": "1 Sn at 2.37 Å, 1 Ta at 2.47 Å (Sn–S–Ta 106°) and 2 Cs at 3.87 and 3.88 Å", "S4": "2 Sn at 2.42 and 2.47 Å (85° apart) and 2 Cs at 3.59 and 3.63 Å", "S5": "2 Ta at 2.32 and 2.64 Å (96° apart), 1 Sn at 3.13 Å and 1 Cs at 3.61 Å"}, "shortest_distances_of_other_pairs_Å": {"Sn–Sn": 3.31, "Ta–Ta": 3.58, "Sn–Ta": 3.76}, "lowest_mixture_of_other_formulas": [{"formula": "CsTaS3", "space_group": "Pnma", "share_of_atoms": 0.625, "formation_energy_eV_per_atom": -1.374, "structure_is_from": "Alexandria"}, {"formula": "SnS2", "space_group": "P-3m1", "share_of_atoms": 0.375, "formation_energy_eV_per_atom": -0.521, "structure_is_from": "the Materials Project"}], "energy_above_that_mixture_meV_per_atom": 45}, "notes_on_the_results": {"notes": ["DFT reaches this structure both by itself and after a learned potential has taken the relaxation's first steps. No distortion of lower symmetry was looked for, except any that an order of spins or orbitals brings, so the crystal may be unstable against one.", "Through its 5 S, Sn shares edges with 1 Sn and 2 Ta. Through its 6 S, Ta shares edges with 2 Sn and 2 Ta. That count leaves out Cs.", "The formation energy is relative to bcc Cs, grey Sn, bcc Ta and orthorhombic S₈.", "No moments survive from a start with parallel spins.", "The band gap is direct, at Γ."], "on_the_method": {"known_error": "On compounds with a large volume per atom in our tests, it missed measured formation enthalpies by 0.06 eV per atom and volumes by 1.7% on average. Its competing phases and elements may have used any of our builds. Put on one zero, their energies agreed within 0.13 meV per atom in nine of ten, but about one magnetic run in fifty ended in another state."}}, "run_times": {"relaxation_and_ground_state": ["The learned potential PET-MAD, first guess at the structure, which DFT may not use (16 atoms): 17 s on 4 vCPUs (AMD EPYC).", "r²SCAN+rVV10 single point, 3 runs (16 atoms): from 12 s to 14 s (both of those: 24 k-points, spin-polarised) on 16 vCPUs (Intel Xeon), summing to 39 s.", "r²SCAN+rVV10 single point (16 atoms, 18 k-points): 28 s on 4 vCPUs (Intel Xeon).", "r²SCAN+rVV10 relaxation, 4 runs (16 atoms): from 11 s (18 k-points, 2 steps) to 16 s (18 k-points, 9 steps) on 16 vCPUs (Intel Xeon), summing to 55 s.", "r²SCAN+rVV10 single point with band energies, 2 runs (16 atoms, 24 k-points): 17 s (bands at 90 k-points) and 18 s (bands at 14 k-points) on 16 vCPUs (Intel Xeon).", "r²SCAN+rVV10+SOC single point with band energies (16 atoms, 18 k-points, bands at 11 k-points): 22 s on 16 vCPUs (Intel Xeon).", "Together these used 43 vCPU-minutes."]}}